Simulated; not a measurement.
{"formula": "AgMnPO4", "space_group": "P-1", "property": "Bader charges", "method": {"name": "r²SCAN+U (U = 1.7 eV on Mn), with Bader's analysis of the density", "program": "our DFT code", "known_error": "In our tests on over 100 crystals, our DFT code's and VASP's mean charges of an element differed by 0.01 e in the median, and by about 0.3 e at most, in perchlorates, where our DFT code's match a calculation with all the electrons."}, "notes": ["Sites are numbered by element in the order of the structure's list, and are given only where an element's atoms differ by 0.05 e or more.", "A Bader charge is not an oxidation state: in a salt it's usually smaller, and in an alloy it also counts how the atoms share the space.", "Our own script averages the atoms' charges, and gives any maximum of the density on a bond between two like atoms of a non-metal or metalloid to those atoms.", "The remaining notes are on the crystal's structure and ground state.", "In our tests on oxides, the gap in r²SCAN with a U missed measured ones by 0.5 eV on average, and was about as often too wide as too narrow.", "r²SCAN+U can choose the wrong magnetic order, or give one to a crystal that really has none."], "structure": {"cell": {"a": 5.73, "b": 6.645, "c": 9.69, "alpha": 74.33, "beta": 80.47, "gamma": 77.67}, "sites": [["Ag", "2i", 0.1748, 0.4772, 0.2587], ["Ag", "2i", 0.3066, 0.6247, 0.6224], ["Mn", "2i", 0.2182, 0.8313, 0.9286], ["Mn", "2i", 0.339, 0.9341, 0.288], ["P", "2i", 0.1865, 0.1503, 0.5881], ["P", "2i", 0.3113, 0.2907, 0.9632], ["O", "2i", 0.0742, 0.7365, 0.3764], ["O", "2i", 0.1301, 0.1627, 0.9421], ["O", "2i", 0.2193, 0.1229, 0.4343], ["O", "2i", 0.2275, 0.5272, 0.904], ["O", "2i", 0.2327, 0.9326, 0.6988], ["O", "2i", 0.3455, 0.2357, 0.1265], ["O", "2i", 0.372, 0.2807, 0.6036], ["O", "2i", 0.4343, 0.7825, 0.1112]], "relaxed_in": "r²SCAN+U (U = 1.7 eV on Mn)", "starting_structure": "a calculated one from the Materials Project"}, "values": {"mean_charges_e": {"Ag": 0.7, "Mn": 1.59, "P": 3.86, "O": -1.54}, "charges_of_unlike_sites_e": {"O1": -1.51, "O2": -1.57, "O3": -1.54, "O4": -1.55, "O5": -1.53, "O6": -1.53, "O7": -1.51, "O8": -1.56}, "mean_basin_volumes_Å3": {"Ag": 18.5, "Mn": 10.5, "P": 2.8, "O": 13.6}}, "ground_state": {"method": "r²SCAN+U", "program": "our DFT code", "energy_above_hull_meV_per_atom": 0, "magnetic_order": "antiferromagnetic"}, "run_times": {"this_property": ["Our DFT code, r²SCAN+U single point with Bader charges (56 atoms, 72 k-points, spin-polarised): 5.2 min on 16 vCPUs (AMD EPYC)."]}}